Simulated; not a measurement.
{"formula": "Na3CrF6", "space_group": "P2_1/c", "property": "orbital make-up of the electronic states", "method": {"name": "r²SCAN+U (U = 1 eV on Cr), with Löwdin's projections of the states", "program": "our DFT code", "known_error": "In our tests on eleven compounds of Cr to Ni, VASP's U, which acts on other orbitals than our DFT code's, gave the d states 1 to 9 points more of the valence edge, in one made the lowest empty state another band's, and moved the d states' centre up by up to 0.4 eV and the anion's p down by up to 0.6 in the five where those were compared, while another choice of orbitals often changes a share by 10 to 60% of itself."}, "notes": ["Our DFT code projects the states on free atoms' orbitals, made orthogonal by Löwdin's method, and our own script averages over energy, so counts and shares are approximate.", "A shell's centre is the mean energy of the middle 80% of its filled states, over all its element's atoms, and its marks are the means around their 10% and 90% points. Its count includes its share of the bonds, so a formally empty shell has one too.", "What a shell has below the lowest energy that is counted, as in the 2s bands of N, O and F, is left out, so its count can be short.", "Energies are from the valence-band top, and states are counted down to −12 eV. A shell may have gaps between its marks, so its centre is a mean and needn't be a level. Weight in a distant band can pull a mark far out, and the centre too.", "The U lowers the filled states of the shell that it acts on and raises the empty ones, so these figures depend on its size.", "The shares of the highest filled and the lowest empty state are means over any states that are degenerate with them. Those within 0.3 eV can differ, since a flatter band nearby can outweigh that state.", "The rest of the states lies in shells that aren't named, such as most elements' outer s, or in no orbital, as between the atoms. Most metals' empty p shells aren't projected on, so their neighbours' counts and shares take in part of that weight.", "The remaining notes are on the crystal's structure and ground state.", "In our tests on five chlorides and bromides, the gap in r²SCAN with a U was up to 1.5 eV too narrow. We have tested no fluoride, whose gap may be several eV too narrow.", "r²SCAN+U can choose the wrong magnetic order, or give one to a crystal that really has none."], "caution": "The crystal's structure or ground state is in some doubt; see the notes after the results.", "structure": {"cell": {"a": 5.43, "b": 5.697, "c": 9.495, "beta": 124.27}, "sites": [["Na", "2a", 0, 0, 0], ["Na", "4e", 0.2246, 0.0621, 0.7445], ["Cr", "2d", 0.5, 0, 0.5], ["F", "4e", 0.16, 0.1783, 0.4466], ["F", "4e", 0.2591, 0.7216, 0.4272], ["F", "4e", 0.3934, 0.0562, 0.2731]], "relaxed_in": "r²SCAN+U (U = 1 eV on Cr)", "starting_structure": "a measured one from the Crystallography Open Database"}, "values": {"filled_shells": {"Cr 3d": {"electrons_per_atom": 3.9, "centre_eV": -2.02, "lower_mark_eV": -4.8, "upper_mark_eV": -0.1}, "F 2p": {"electrons_per_atom": 5.7, "centre_eV": -3.5, "lower_mark_eV": -4.7, "upper_mark_eV": -2.5}}, "shares_within_0.3_eV_of_the_valence_band_top_percent": {"Cr 3d": 70, "F 2p": 26, "the rest": 4}, "shares_within_0.3_eV_of_the_conduction_band_bottom_percent": {"Cr 3d": 73, "F 2p": 20, "the rest": 7}, "shares_of_the_highest_filled_state_percent": {"Cr 3d": 68, "F 2p": 30, "the rest": 2}, "shares_of_the_lowest_empty_state_percent": {"Cr 3d": 74, "F 2p": 18, "the rest": 8}, "other_spins_edge_below_the_valence_band_top_eV": 2.37, "other_spins_edge_above_the_conduction_band_bottom_eV": 0.81, "top_and_bottom_have_opposite_spins": false}, "ground_state": {"method": "r²SCAN+U", "program": "our DFT code", "energy_above_hull_meV_per_atom": 0, "magnetic_order": "ferromagnetic", "kind_of_order_is_decided_in_this_method": false}, "notes_on_the_results": {"notes": ["The remaining notes are on the crystal's structure and ground state.", "The magnetic order is undecided, since the lowest states are too close to rank with confidence.", "The gap depends on the order: in r²SCAN+U and on the same k-points, another state, with opposed spins and no net moment, has a gap that is 0.07 eV wider."]}, "run_times": {"this_property": ["Our DFT code, r²SCAN+U single point with density of states (20 atoms, 100 k-points, 700-point k-mesh for the density of states, spin-polarised): 63 s on 16 vCPUs (AMD EPYC)."]}}